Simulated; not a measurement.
{"material": "amorphous SiO₂/largely crystalline HfO₂ with an oxide layer of 75% Pm and 25% Sn", "family": "dipole layers between amorphous silica and largely crystalline hafnia", "design": {"dopant": "Sn", "codopant": "Pm", "share": 75}, "added_cations_1e14_per_cm2": {"Pm": 5.44, "Sn": 1.81}, "method": "Learned potentials made this structure. NEP89 quenched the two films, and PET-MAD relaxed them, and then, with every mass set to 25 u, melted the middle of the stack at 5000 K, held it at 3200 K for 4.5 ps, cooled it to 1400 K in 9 ps and then to 100 K, and relaxed it. r²SCAN in our DFT code at 500 eV (PAW, Γ point, dipole correction) then relaxed it for up to 12 steps, towards 0.12 eV/Å. Atoms tagged 0 stayed where the potentials put them, and those tagged 2 moved as one body. The undoped stacks' and crystalline oxides' values were calculated beforehand in our DFT code, with the same PAW files. A threshold shift is the vacuum step of a blank, which is the same stack with a layer of HfO₂, less this stack's. The learned potential is poor for open 4f shells, so it melted La in place of Pm, and only the DFT relaxation tells the two apart. There Pm is trivalent, with its 4f electrons held in the core, so their levels are left out of the gap.", "check_against_measurements": "This method missed its check: for six elements, differences between mean shifts were 0.32 V off, where 0.25 was allowed and predicting no change gives 0.44. That supports a large change's direction, and not its size. The other quantities are unchecked. No measured shift was compared for Pm. No measured shift was compared for Sn.", "limits": "There is no silicon channel, gate metal or fixed charge, and the layer was put at the interface by hand. The potentials have no explicit long-range electrostatics. PET-MAD's energies favour large dipoles more than r²SCAN's do, so it probably exaggerates differences between layers. The slab's free faces can set its gap. The melt's height is fixed by an assumed volume for each oxide, which the added thickness mostly repeats.", "note": "This is one small glass. Its step scatters from glass to glass by 0.6 to 1.2 V, depending on the layer, so only the mean of many is a prediction. A state's shares are as our DFT code divides it among the atoms, and another division would give other shares.", "caution": "Some of these results are doubtful; see the notes after them.", "zero_of_the_shifts": "The blank only adds HfO₂ to HfO₂, which should shift nothing, yet its vacuum step lies 0.26 ± 0.05 V from that of the stack with no layer, for an unknown cause. So the zero of these shifts is unsure by about that much, and those from the blank were mostly more negative than the measured ones.", "threshold_shift_of_all_cells_V": {"mean": -0.425, "standard_error": 0.08, "cells": 123, "mean_from_the_stack_with_no_layer": -0.168}, "r2SCAN": {"vacuum_step_hafnia_less_silica_eV": 0.463, "slab_gap_eV": 1.866, "highest_filled_state_shares": {"O": 0.95, "Si": 0.0, "Hf": 0.05, "Sn": 0.0, "Pm": 0.0}, "lowest_empty_state_shares": {"O": 0.56, "Si": 0.06, "Hf": 0.0, "Sn": 0.37, "Pm": 0.01}, "threshold_shift_V": -2.107, "largest_force_left_eV_per_angstrom": 0.071, "dopants": {"Pm": {"effective_coordination_number": 5.24, "oxygen_bond_angstrom": 2.365, "share_of_its_oxygens_on_Si": 0.19, "share_of_its_oxygens_on_Hf": 0.85}, "Sn": {"effective_coordination_number": 4.49, "oxygen_bond_angstrom": 1.98, "share_of_its_oxygens_on_Si": 0.62, "share_of_its_oxygens_on_Hf": 0.25}}, "Si_O_Si_bridges": 43, "oxygens_on_one_Si": 10, "O_O_bonds": 0}, "structure_from_the_learned_potentials": {"cell_angstrom": [10.5, 10.5, 29.0], "elements": "O O O O O O Si Si Si O O O Si O Si Si Si Si O O O O O Si O O O Si O O Si O O O Si O O O Si O O Si O O O O O Si Si O Si O O O O O Si O O Si O Si O Si Si Si O O Si O O O O Hf Hf O Hf Hf O O Hf O O O Hf O O O O O O O Hf O Hf O O O O O Hf Hf O O O Hf Hf Hf O Hf O Hf O O O Hf O Hf O O O O O Hf O O O O O Hf O O Hf O Hf O O O Hf O O Hf Hf O Sn O O Sn O Pm Pm Pm O Pm Pm O O O O O O Pm O O O", "tags": "110011000000110100011000011101011011011011000001000010111000010101010111122221121222212121222121212221222112111121121212212111122212111111112212111111111111111111111", "positions_angstrom": [[0.211, 5.071, 12.319], [3.442, 4.951, 10.375], [2.245, 6.961, 5.821], [9.739, 0.756, 5.035], [0.181, 1.268, 10.605], [8.983, 10.072, 11.561], [4.377, 3.445, 6.603], [8.325, 4.834, 6.383], [2.793, 5.748, 6.75], [3.972, 4.904, 5.97], [1.731, 2.239, 8.673], [9.006, 8.667, 5.362], [8.627, 7.913, 14.062], [4.71, 6.987, 12.998], [6.05, 4.673, 8.611], [7.563, 0.261, 11.27], [5.438, 9.182, 6.439], [8.047, 7.608, 6.16], [8.058, 1.578, 6.806], [2.008, 2.875, 11.362], [3.71, 7.538, 10.555], [2.16, 9.079, 7.572], [0.265, 2.458, 6.611], [9.608, 6.411, 8.394], [4.755, 3.789, 8.163], [6.998, 3.815, 9.595], [2.109, 7.528, 12.721], [10.491, 10.238, 10.996], [3.973, 8.956, 5.764], [8.429, 4.304, 11.737], [6.451, 1.424, 6.683], [7.15, 10.134, 9.844], [3.453, 4.019, 13.411], [10.213, 9.863, 7.242], [9.803, 4.837, 10.99], [10.453, 3.743, 9.994], [1.187, 9.284, 5.164], [5.573, 6.044, 9.304], [4.718, 0.147, 11.811], [9.506, 5.06, 7.496], [9.477, 6.084, 9.996], [0.865, 8.46, 13.184], [5.422, 9.258, 8.082], [1.712, 4.614, 7.221], [3.032, 2.526, 6.489], [6.487, 8.022, 6.033], [5.645, 2.652, 5.971], [3.966, 6.263, 9.565], [9.346, 2.083, 5.945], [3.34, 6.514, 8.062], [2.411, 8.58, 6.036], [6.914, 4.845, 7.23], [9.94, 7.73, 13.053], [8.411, 7.38, 7.768], [0.442, 9.359, 9.734], [7.692, 1.866, 11.223], [1.026, 2.541, 10.118], [0.404, 7.352, 8.165], [8.251, 6.157, 5.446], [1.647, 2.975, 7.244], [6.047, 0.08, 5.88], [3.634, 7.805, 12.166], [5.942, 1.275, 8.216], [7.207, 3.403, 11.131], [10.173, 9.781, 5.621], [5.766, 10.437, 9.077], [8.738, 3.546, 5.461], [4.621, 0.128, 10.198], [0.667, 8.96, 8.186], [9.281, 3.323, 16.33], [0.943, 9.829, 12.257], [3.86, 9.425, 12.452], [1.912, 7.424, 16.805], [2.098, 4.421, 22.433], [9.096, 4.414, 22.439], [0.347, 0.279, 22.141], [0.352, 7.004, 23.534], [0.441, 5.337, 19.723], [9.299, 6.713, 20.152], [7.35, 5.53, 22.154], [0.717, 2.862, 16.806], [7.35, 0.281, 22.148], [5.601, 5.86, 23.965], [0.331, 3.001, 21.95], [3.848, 1.751, 23.534], [0.941, 5.357, 15.087], [2.097, 0.611, 23.951], [3.628, 5.513, 18.414], [5.595, 3.049, 23.919], [1.918, 9.687, 20.224], [2.107, 8.304, 23.897], [3.866, 8.253, 21.946], [0.343, 1.752, 23.533], [8.012, 2.06, 18.89], [3.856, 7.006, 23.534], [1.612, 1.039, 16.595], [9.102, 8.301, 23.911], [6.453, 7.233, 19.11], [2.102, 5.864, 23.957], [2.09, 3.051, 23.9], [5.602, 9.666, 22.43], [0.012, 8.554, 19.728], [9.098, 0.606, 23.959], [3.851, 0.281, 22.139], [5.606, 8.302, 23.909], [7.515, 5.724, 19.885], [7.461, 7.713, 17.477], [5.601, 4.415, 22.442], [1.006, 9.089, 14.677], [4.035, 3.859, 19.48], [1.396, 7.075, 19.577], [2.51, 5.545, 16.748], [5.593, 0.606, 23.957], [9.341, 10.26, 20.263], [5.473, 3.312, 17.957], [7.346, 1.752, 23.541], [0.666, 9.609, 18.025], [9.097, 9.665, 22.432], [6.215, 7.666, 15.854], [9.105, 5.859, 23.963], [3.856, 3.002, 21.953], [9.407, 7.944, 17.972], [3.854, 5.528, 22.149], [2.245, 0.414, 18.543], [6.999, 9.608, 17.488], [5.434, 9.592, 20.346], [0.45, 1.999, 18.769], [9.089, 3.049, 23.917], [7.344, 2.999, 21.956], [2.1, 9.67, 22.426], [6.766, 4.599, 15.21], [0.348, 5.527, 22.148], [0.311, 8.377, 16.528], [2.11, 4.369, 20.34], [9.56, 1.845, 20.1], [9.179, 7.327, 15.528], [4.137, 5.59, 15.561], [7.771, 5.267, 17.953], [5.733, 6.271, 14.59], [5.727, 4.611, 20.331], [0.346, 8.252, 21.948], [7.354, 7.006, 23.541], [7.489, 3.282, 17.387], [7.356, 8.25, 21.951], [1.529, 4.246, 13.585], [8.154, 9.404, 14.24], [4.082, 1.528, 12.304], [3.929, 3.44, 11.58], [0.777, 4.719, 17.849], [6.296, 10.221, 15.323], [5.782, 0.63, 18.925], [3.888, 7.955, 19.549], [5.864, 3.7, 11.962], [2.219, 0.731, 14.351], [9.019, 4.913, 14.605], [6.75, 1.837, 16.168], [4.288, 0.872, 15.039], [7.613, 6.723, 13.616], [6.294, 10.462, 12.286], [2.585, 3.51, 16.386], [3.503, 1.916, 19.122], [4.766, 3.11, 15.608], [0.764, 2.623, 14.427], [9.197, 4.134, 20.28], [3.821, 9.836, 18.092]]}, "structure_after_r2SCAN": {"cell_angstrom": [10.5, 10.5, 29.0], "elements": "O O O O O O Si Si Si O O O Si O Si Si Si Si O O O O O Si O O O Si O O Si O O O Si O O O Si O O Si O O O O O Si Si O Si O O O O O Si O O Si O Si O Si Si Si O O Si O O O O Hf Hf O Hf Hf O O Hf O O O Hf O O O O O O O Hf O Hf O O O O O Hf Hf O O O Hf Hf Hf O Hf O Hf O O O Hf O Hf O O O O O Hf O O O O O Hf O O Hf O Hf O O O Hf O O Hf Hf O Sn O O Sn O Pm Pm Pm O Pm Pm O O O O O O Pm O O O", "tags": "110011000000110100011000011101011011011011000001000010111000010101010111122221121222212121222121212221222112111121121212212111122212111111112212111111111111111111111", "positions_angstrom": [[0.191, 5.125, 12.316], [3.453, 4.984, 10.353], [2.245, 6.961, 5.821], [9.739, 0.756, 5.035], [0.14, 1.33, 10.541], [9.019, 10.108, 11.534], [4.377, 3.445, 6.603], [8.325, 4.834, 6.383], [2.793, 5.748, 6.75], [3.972, 4.904, 5.97], [1.731, 2.239, 8.673], [9.006, 8.667, 5.362], [8.696, 8.042, 13.939], [4.781, 6.969, 12.861], [6.05, 4.673, 8.611], [7.595, 0.288, 11.258], [5.438, 9.182, 6.439], [8.047, 7.608, 6.16], [8.058, 1.578, 6.806], [1.996, 2.954, 11.328], [3.723, 7.596, 10.5], [2.16, 9.079, 7.572], [0.265, 2.458, 6.611], [9.608, 6.411, 8.394], [4.755, 3.789, 8.163], [7.019, 3.818, 9.566], [2.16, 7.588, 12.677], [10.518, 10.306, 10.961], [3.973, 8.956, 5.764], [8.427, 4.332, 11.716], [6.451, 1.424, 6.683], [7.168, 10.142, 9.839], [3.508, 4.101, 13.344], [10.213, 9.863, 7.242], [9.798, 4.878, 10.987], [10.455, 3.808, 9.964], [1.187, 9.284, 5.164], [5.584, 6.056, 9.28], [4.727, 0.185, 11.808], [9.506, 5.06, 7.496], [9.456, 6.119, 9.989], [0.959, 8.594, 13.103], [5.422, 9.258, 8.082], [1.712, 4.614, 7.221], [3.032, 2.526, 6.489], [6.487, 8.022, 6.033], [5.645, 2.652, 5.971], [3.983, 6.294, 9.56], [9.346, 2.083, 5.945], [3.34, 6.514, 8.062], [2.411, 8.58, 6.036], [6.914, 4.845, 7.23], [10.028, 7.894, 12.944], [8.411, 7.38, 7.768], [0.441, 9.393, 9.711], [7.749, 1.889, 11.179], [1.013, 2.594, 10.105], [0.404, 7.352, 8.165], [8.251, 6.157, 5.446], [1.647, 2.975, 7.244], [6.047, 0.08, 5.88], [3.685, 7.836, 12.121], [5.942, 1.275, 8.216], [7.23, 3.412, 11.108], [10.173, 9.781, 5.621], [5.779, 10.434, 9.082], [8.738, 3.546, 5.461], [4.638, 0.13, 10.192], [0.667, 8.96, 8.186], [9.369, 3.496, 16.15], [1.054, 9.947, 12.16], [3.924, 9.441, 12.46], [2.008, 7.509, 16.533], [2.273, 4.591, 22.224], [9.27, 4.585, 22.23], [0.521, 0.45, 21.932], [0.526, 7.174, 23.325], [0.594, 5.502, 19.56], [9.462, 6.891, 19.938], [7.524, 5.7, 21.945], [0.819, 3.03, 16.623], [7.524, 0.451, 21.939], [5.775, 6.031, 23.756], [0.505, 3.171, 21.741], [4.022, 1.922, 23.325], [0.948, 5.372, 15.012], [2.271, 0.782, 23.742], [3.8, 5.724, 18.302], [5.77, 3.219, 23.709], [2.128, 9.825, 20.025], [2.281, 8.474, 23.688], [4.04, 8.424, 21.736], [0.517, 1.923, 23.324], [8.054, 2.205, 18.691], [4.031, 7.176, 23.324], [1.747, 1.193, 16.452], [9.277, 8.472, 23.702], [6.541, 7.413, 18.943], [2.277, 6.035, 23.748], [2.265, 3.221, 23.691], [5.776, 9.836, 22.22], [0.151, 8.704, 19.545], [9.273, 0.776, 23.75], [4.026, 0.451, 21.93], [5.781, 8.473, 23.7], [7.654, 5.913, 19.703], [7.511, 7.945, 17.325], [5.776, 4.586, 22.233], [1.114, 9.268, 14.57], [4.179, 4.024, 19.339], [1.54, 7.237, 19.334], [2.671, 5.667, 16.675], [5.768, 0.776, 23.748], [9.521, 10.436, 20.058], [5.54, 3.457, 17.727], [7.52, 1.922, 23.332], [0.863, 9.712, 17.836], [9.272, 9.836, 22.223], [6.292, 7.848, 15.677], [9.279, 6.029, 23.754], [4.03, 3.172, 21.744], [9.449, 8.202, 17.8], [4.028, 5.698, 21.94], [2.391, 0.578, 18.378], [6.997, 9.831, 17.306], [5.592, 9.8, 20.129], [0.524, 2.153, 18.564], [9.264, 3.22, 23.708], [7.518, 3.169, 21.747], [2.274, 9.84, 22.216], [6.861, 4.706, 15.084], [0.522, 5.697, 21.939], [0.415, 8.493, 16.38], [2.275, 4.531, 20.14], [9.622, 2.021, 19.882], [9.276, 7.417, 15.378], [4.271, 5.683, 15.443], [7.869, 5.44, 17.767], [5.845, 6.383, 14.485], [5.908, 4.749, 20.116], [0.52, 8.422, 21.739], [7.528, 7.176, 23.331], [7.571, 3.458, 17.183], [7.53, 8.421, 21.742], [1.584, 4.297, 13.526], [8.202, 9.525, 14.144], [4.007, 1.545, 12.234], [3.936, 3.457, 11.54], [0.921, 4.851, 17.697], [6.393, 10.427, 15.203], [5.825, 0.825, 18.672], [4.043, 8.225, 19.405], [5.868, 3.661, 11.911], [2.322, 0.826, 14.32], [9.111, 5.122, 14.526], [6.84, 1.995, 15.956], [4.413, 1.044, 14.896], [7.716, 6.832, 13.472], [6.311, 10.547, 12.274], [2.719, 3.646, 16.23], [3.661, 2.06, 18.968], [4.876, 3.251, 15.482], [0.894, 2.632, 14.296], [9.336, 4.309, 20.062], [3.962, 10.011, 17.885]]}, "notes_on_the_results": {"known_limit": "Where our DFT code holds a lanthanide's 4f shell in the core, it uses pslibrary's PAW files with an added f projector. That projector was set by agreement with VASP, so a repeat in VASP isn't wholly independent. "}, "run_times": ["melt and quench of 2 cells with the learned potential PET-MAD, 64 runs (165 atoms): 2,199 to 6,314 s each on 4 vCPUs (AMD EPYC, Intel Xeon).", "r²SCAN relaxation in our DFT code, 126 runs (165 atoms): 157 to 1,215 s each on 16 vCPUs (AMD EPYC, Intel Xeon).", "HSE06 single point in our DFT code, 4 runs (165 atoms): 413 to 1,012 s each on 16 vCPUs (AMD EPYC, Intel Xeon)."]}